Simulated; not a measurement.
{"material": "amorphous B₀.₆Ga₀.₄O₁.₅ on monolayer MoS₂", "family": "amorphous insulators on monolayer channels", "design": {"channel": "MoS2", "host": "B", "guest": "Ga", "share": 0.4, "nitrogen": 0}, "what": "one cell of amorphous B₀.₆Ga₀.₄O₁.₅", "formula": "Ga20B30O75", "method": "Quenched from the melt with the learned potential PET-MAD, which also gave the vibrations, and relaxed with its cell in r²SCAN (our DFT code). The gap with vibrations is from one snapshot, so its difference from the gap at rest is noisy. A gap is at Γ. It passes over one filled level for every 20 anions, and up to as many empty ones that are spread over fewer than ten atoms. The optical permittivity is from r²SCAN in VASP.", "check_against_measurements": {"summary": "This method failed its check, against 20 barriers for holes by photoemission on MoS₂ and WS₂ of one or more layers. A change of insulator was 1.31 eV off (root mean square), where 0.5 was allowed and predicting no change gives 1.28. The values were 1.0 eV off, and the worst, one each of TiO₂ and ZnO, 2.5 eV. Three changes of channel on silica were 0.95 eV off, against 0.57. Six conduction edges by internal photoemission were from 0.4 eV too low to 1.4 eV too high. These figures are from before hydrogen was tethered to the anions in the melt. The channel's gap, which the barrier for electrons subtracts, is unchecked, as are the density, the permittivity and the bonds.", "properties": {}}, "caveats": ["By our own rule, a cell is partly crystallised if its cations' strongest Bragg peak is over half a perfect crystal's. Glassy ones have 0.15 to 0.4 of it, and some lie between.", "The hybrid's gaps of these glasses can miss those of real films by about 2 eV either way. Silica's is 9.9 eV against a measured 8.9 (Afanas'ev and Stesmans, 2000)."], "quench_ps": 14.1, "partly_crystallised": false, "density_g_cm3": 2.907, "optical_permittivity_zz": 2.37, "gap_ev": {"r2scan": 4.093, "hse06": 5.291, "dielectric_dependent_pbe0": 7.832, "dielectric_dependent_pbe0_with_vibrations": 7.223}, "cations": {"B": {"anions_around": 3.033, "median_bond_angstrom": 1.37}, "Ga": {"anions_around": 4.35, "median_bond_angstrom": 1.872}}, "largest_force_left_ev_angstrom": 0.039, "structure_from_learned_potential": {"lattice_angstrom": [[11.976, 0.0, 0.0], [0.0, 11.976, 0.0], [0.0, 0.0, 11.976]], "sites_fractional": [["O", 0.0745, 0.4377, 0.1367], ["O", 0.1156, 0.205, 0.5223], ["O", 0.4011, 0.6949, 0.8945], ["O", 0.2904, 0.8972, 0.0786], ["B", 0.0579, 0.4041, 0.64], ["O", 0.2559, 0.1597, 0.9376], ["B", 0.8128, 0.0551, 0.3553], ["O", 0.6223, 0.6723, 0.9618], ["B", 0.2791, 0.2013, 0.0389], ["O", 0.0892, 0.3266, 0.7153], ["O", 0.4622, 0.2975, 0.4526], ["O", 0.5716, 0.6448, 0.559], ["B", 0.9002, 0.5329, 0.6164], ["O", 0.738, 0.7983, 0.7455], ["B", 0.7856, 0.3722, 0.2337], ["O", 0.6452, 0.8994, 0.9617], ["B", 0.4399, 0.1097, 0.5849], ["B", 0.3003, 0.7, 0.8459], ["B", 0.5568, 0.9723, 0.949], ["B", 0.1487, 0.1383, 0.8993], ["Ga", 0.981, 0.9504, 0.4907], ["Ga", 0.0117, 0.3571, 0.2448], ["Ga", 0.0649, 0.1827, 0.6857], ["B", 0.0449, 0.5368, 0.09], ["O", 0.1938, 0.2066, 0.1229], ["B", 0.0336, 0.7278, 0.5224], ["Ga", 0.189, 0.8317, 0.1725], ["O", 0.9787, 0.7317, 0.621], ["B", 0.3471, 0.7303, 0.6425], ["O", 0.7392, 0.0721, 0.6521], ["O", 0.1644, 0.1092, 0.3557], ["B", 0.8168, 0.5455, 0.4257], ["O", 0.4671, 0.8078, 0.1127], ["O", 0.3004, 0.9715, 0.3127], ["Ga", 0.7687, 0.9252, 0.0772], ["O", 0.4132, 0.8227, 0.6646], ["Ga", 0.6589, 0.0237, 0.5387], ["B", 0.4697, 0.9083, 0.6225], ["O", 0.1177, 0.9524, 0.2397], ["O", 0.0637, 0.1571, 0.9788], ["O", 0.6713, 0.4903, 0.0179], ["O", 0.9805, 0.4818, 0.6752], ["Ga", 0.5448, 0.8561, 0.2391], ["B", 0.385, 0.0467, 0.2938], ["O", 0.9474, 0.5896, 0.1147], ["O", 0.3705, 0.1579, 0.2904], ["O", 0.6666, 0.9361, 0.1908], ["O", 0.7644, 0.5842, 0.8641], ["O", 0.0966, 0.4045, 0.5312], ["O", 0.0874, 0.772, 0.061], ["O", 0.7735, 0.7877, 0.4903], ["B", 0.6063, 0.1621, 0.9854], ["Ga", 0.6263, 0.0878, 0.2396], ["O", 0.5112, 0.3684, 0.1448], ["O", 0.4149, 0.5781, 0.1197], ["O", 0.3345, 0.5498, 0.374], ["O", 0.4901, 0.0023, 0.2782], ["O", 0.5785, 0.0774, 0.9142], ["O", 0.5677, 0.897, 0.5605], ["Ga", 0.6224, 0.766, 0.4827], ["O", 0.923, 0.1409, 0.6601], ["Ga", 0.2377, 0.6689, 0.4063], ["B", 0.5354, 0.2136, 0.4282], ["Ga", 0.8628, 0.7613, 0.3554], ["O", 0.6895, 0.4311, 0.2524], ["Ga", 0.8508, 0.1666, 0.1293], ["O", 0.9178, 0.0437, 0.3909], ["O", 0.5342, 0.1251, 0.5153], ["B", 0.6475, 0.4774, 0.3484], ["O", 0.7872, 0.1165, 0.2615], ["O", 0.8121, 0.5867, 0.6699], ["O", 0.8313, 0.8012, 0.0018], ["O", 0.1203, 0.6628, 0.5002], ["O", 0.8308, 0.6159, 0.3385], ["O", 0.6314, 0.2627, 0.9422], ["O", 0.7154, 0.4913, 0.4395], ["Ga", 0.4749, 0.6711, 0.0242], ["O", 0.4809, 0.4844, 0.6077], ["B", 0.1906, 0.0063, 0.3015], ["B", 0.0832, 0.1912, 0.0841], ["B", 0.1316, 0.1062, 0.4666], ["Ga", 0.6404, 0.3509, 0.0629], ["O", 0.5373, 0.5073, 0.353], ["O", 0.3344, 0.366, 0.2147], ["O", 0.8761, 0.8222, 0.2176], ["B", 0.1388, 0.6899, 0.9906], ["Ga", 0.8411, 0.7933, 0.6383], ["O", 0.1297, 0.1036, 0.796], ["B", 0.4116, 0.3203, 0.139], ["O", 0.431, 0.0148, 0.6436], ["O", 0.4477, 0.947, 0.9723], ["B", 0.1447, 0.3188, 0.4718], ["O", 0.1167, 0.0091, 0.521], ["O", 0.555, 0.7582, 0.3497], ["O", 0.6105, 0.1505, 0.1009], ["B", 0.363, 0.2717, 0.5034], ["Ga", 0.2516, 0.2564, 0.2912], ["O", 0.6281, 0.5454, 0.729], ["B", 0.8519, 0.0566, 0.6483], ["O", 0.3572, 0.1868, 0.5814], ["O", 0.1194, 0.3204, 0.3476], ["Ga", 0.7203, 0.7806, 0.8919], ["O", 0.7811, 0.3102, 0.1345], ["O", 0.8993, 0.5323, 0.5029], ["Ga", 0.9337, 0.7387, 0.1025], ["O", 0.9938, 0.8051, 0.4362], ["B", 0.7362, 0.5711, 0.7532], ["O", 0.3815, 0.2406, 0.0629], ["O", 0.2224, 0.7272, 0.2715], ["O", 0.8401, 0.0511, 0.0389], ["B", 0.3976, 0.8852, 0.0539], ["O", 0.8745, 0.3721, 0.3017], ["O", 0.2036, 0.7229, 0.9046], ["B", 0.5643, 0.5548, 0.6355], ["B", 0.6838, 0.5732, 0.9498], ["O", 0.2707, 0.3188, 0.4584], ["O", 0.345, 0.6897, 0.5336], ["O", 0.1204, 0.5807, 0.0129], ["Ga", 0.4172, 0.5036, 0.2463], ["O", 0.8926, 0.9477, 0.6187], ["O", 0.7184, 0.0075, 0.4027], ["O", 0.6012, 0.2048, 0.3426], ["O", 0.9988, 0.2163, 0.1575], ["O", 0.2905, 0.6863, 0.7299], ["Ga", 0.4442, 0.5648, 0.4815]]}, "structure_after_r2scan": {"lattice_angstrom": [[12.185, 0.423, 0.099], [0.423, 12.451, 0.233], [0.099, 0.233, 11.007]], "sites_fractional": [["O", 0.0633, 0.4409, 0.1172], ["O", 0.1086, 0.1846, 0.5257], ["O", 0.422, 0.7142, 0.8797], ["O", 0.2862, 0.8916, 0.0433], ["B", 0.0291, 0.3715, 0.6616], ["O", 0.2696, 0.1579, 0.921], ["B", 0.8136, 0.0549, 0.3641], ["O", 0.6335, 0.6858, 0.9885], ["B", 0.2858, 0.2072, 0.0245], ["O", 0.0461, 0.2885, 0.7425], ["O", 0.4493, 0.2938, 0.476], ["O", 0.5656, 0.6545, 0.564], ["B", 0.89, 0.5186, 0.6195], ["O", 0.7297, 0.7751, 0.743], ["B", 0.7866, 0.3661, 0.2261], ["O", 0.5869, 0.9005, 0.9115], ["B", 0.4401, 0.1086, 0.6221], ["B", 0.3211, 0.7055, 0.8365], ["B", 0.5412, 0.9945, 0.95], ["B", 0.1701, 0.1186, 0.8918], ["Ga", 0.9917, 0.933, 0.4966], ["Ga", 0.0097, 0.3563, 0.2336], ["Ga", 0.0533, 0.1525, 0.6927], ["B", 0.0376, 0.5412, 0.0686], ["O", 0.2, 0.2128, 0.1159], ["B", 0.0395, 0.7085, 0.5311], ["Ga", 0.1854, 0.8336, 0.1463], ["O", 0.9791, 0.7029, 0.6351], ["B", 0.3501, 0.7425, 0.6167], ["O", 0.7451, 0.0339, 0.684], ["O", 0.1696, 0.1014, 0.3459], ["B", 0.823, 0.5536, 0.4119], ["O", 0.4647, 0.8263, 0.1158], ["O", 0.3144, 0.9848, 0.2728], ["Ga", 0.8062, 0.936, 0.1008], ["O", 0.3915, 0.8402, 0.6346], ["Ga", 0.6564, 0.0161, 0.5631], ["B", 0.4654, 0.913, 0.6308], ["O", 0.1288, 0.9544, 0.2261], ["O", 0.0844, 0.1326, 0.9781], ["O", 0.6462, 0.5001, 0.0325], ["O", 0.9557, 0.4552, 0.6934], ["Ga", 0.5576, 0.8777, 0.2308], ["B", 0.3933, 0.0573, 0.2875], ["O", 0.9406, 0.5989, 0.0913], ["O", 0.3729, 0.1634, 0.2999], ["O", 0.671, 0.9585, 0.1729], ["O", 0.7679, 0.5778, 0.8826], ["O", 0.0789, 0.3759, 0.5483], ["O", 0.0818, 0.7714, 0.0373], ["O", 0.7781, 0.7893, 0.4932], ["B", 0.6042, 0.1789, 0.9835], ["Ga", 0.6298, 0.0998, 0.2512], ["O", 0.4932, 0.3806, 0.1333], ["O", 0.4065, 0.6014, 0.1216], ["O", 0.3347, 0.5389, 0.3741], ["O", 0.5006, 0.0139, 0.2902], ["O", 0.5863, 0.0895, 0.9219], ["O", 0.5677, 0.8984, 0.5728], ["Ga", 0.6289, 0.7692, 0.4932], ["O", 0.919, 0.1072, 0.6715], ["Ga", 0.2373, 0.66, 0.3921], ["B", 0.5312, 0.2152, 0.4552], ["Ga", 0.8694, 0.763, 0.3563], ["O", 0.6837, 0.4118, 0.2525], ["Ga", 0.8606, 0.172, 0.124], ["O", 0.9168, 0.0263, 0.3944], ["O", 0.5358, 0.1277, 0.551], ["B", 0.6494, 0.4809, 0.3424], ["O", 0.7897, 0.1255, 0.2669], ["O", 0.8007, 0.5781, 0.6659], ["O", 0.8232, 0.8246, 0.9889], ["O", 0.1286, 0.6467, 0.5048], ["O", 0.8418, 0.6282, 0.3225], ["O", 0.622, 0.2745, 0.9258], ["O", 0.7205, 0.5125, 0.4245], ["Ga", 0.479, 0.6915, 0.0305], ["O", 0.4851, 0.5, 0.6213], ["B", 0.2021, 0.0091, 0.2793], ["B", 0.0943, 0.1857, 0.0803], ["B", 0.1304, 0.0912, 0.463], ["Ga", 0.6337, 0.3566, 0.0573], ["O", 0.5397, 0.5118, 0.348], ["O", 0.3209, 0.3712, 0.2075], ["O", 0.8888, 0.8321, 0.2076], ["B", 0.1426, 0.6869, 0.9754], ["Ga", 0.8477, 0.7797, 0.6485], ["O", 0.1533, 0.0766, 0.7854], ["B", 0.3994, 0.3304, 0.1258], ["O", 0.4367, 0.0118, 0.6798], ["O", 0.4408, 0.9969, 0.0131], ["B", 0.1333, 0.2986, 0.4805], ["O", 0.1177, 0.9954, 0.5206], ["O", 0.5862, 0.7723, 0.3394], ["O", 0.6111, 0.1814, 0.1098], ["B", 0.3523, 0.2628, 0.5264], ["Ga", 0.2528, 0.2602, 0.2906], ["O", 0.6244, 0.5565, 0.7509], ["B", 0.8565, 0.0239, 0.6694], ["O", 0.3528, 0.1817, 0.6155], ["O", 0.1134, 0.3104, 0.3463], ["Ga", 0.6988, 0.8009, 0.8978], ["O", 0.7873, 0.3109, 0.1179], ["O", 0.9021, 0.5249, 0.496], ["Ga", 0.9332, 0.7424, 0.0777], ["O", 0.9999, 0.7931, 0.4407], ["B", 0.7331, 0.5729, 0.766], ["O", 0.3801, 0.2542, 0.0443], ["O", 0.2016, 0.723, 0.2514], ["O", 0.861, 0.0556, 0.0376], ["B", 0.3925, 0.9054, 0.055], ["O", 0.8737, 0.3737, 0.2963], ["O", 0.2269, 0.7155, 0.9053], ["B", 0.5616, 0.5677, 0.65], ["B", 0.6835, 0.5816, 0.9697], ["O", 0.258, 0.3012, 0.4713], ["O", 0.351, 0.7038, 0.5006], ["O", 0.117, 0.5835, 0.9916], ["Ga", 0.4191, 0.4975, 0.2349], ["O", 0.9064, 0.9208, 0.639], ["O", 0.7176, 0.0151, 0.4124], ["O", 0.5985, 0.2089, 0.363], ["O", 0.005, 0.2194, 0.1498], ["O", 0.3074, 0.6893, 0.713], ["Ga", 0.4468, 0.571, 0.478]]}, "run_times": ["r²SCAN and HSE06 on the channel in our DFT code, 2 runs (3 to 12 atoms): 8 to 30 s each on 16 vCPUs (AMD EPYC, Intel Xeon).", "melt, quench and vibrations of the glass with PET-MAD, 6 runs (125 atoms): 2,158 to 3,386 s each on 4 vCPUs (AMD EPYC).", "r²SCAN relaxation of the glass in our DFT code, 6 runs (125 atoms): 205 to 811 s each on 16 vCPUs (AMD EPYC, Intel Xeon).", "levels of the glass in our DFT code, once with HSE06 and twice with dielectric-dependent PBE0, 6 runs (125 atoms): 286 to 542 s each on 16 vCPUs (AMD EPYC).", "melt and quench of the film with PET-MAD, 16 runs (157 atoms): 2,192 to 3,874 s each on 4 vCPUs (AMD EPYC).", "relaxation of the sheet on the film with PET-MAD and D3, 16 runs (193 atoms): 557 to 1,065 s each on 4 vCPUs (AMD EPYC).", "r²SCAN+rVV10 relaxation of the stack in our DFT code, 16 runs (193 atoms): 68 to 177 s each on 16 vCPUs (AMD EPYC, Intel Xeon)."]}